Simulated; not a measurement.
{"formula": "Ag2CdSiS4", "space_group": "Pmn2_1", "property": "point defect", "of": {"defect": "Ag on Cd's site"}, "method": {"name": "DD-RSH-CAM supercell at one k-point, with the atoms held where r²SCAN left them after a search in PBEsol, and corrected for its size", "program": "VASP 6.6.1, with our DFT code for the band gap and the permittivities, and pydefect 0.10.1 for the correction", "known_error": "This sort of defect wasn't checked systematically, but donors' levels deeper than 0.1 eV were 0.4 eV from measured ones on average, and anion vacancies' 0.2 eV."}, "notes": ["Charges from +3 to −3 were calculated, in a supercell of 48 atoms whose images lie 9.7 Å apart. There, at one mean-value k-point, away from Γ, VASP relaxed 21 defect structures with PBEsol, and then, with r²SCAN, the best at each charge that the defect held. A relaxation stops, often at its first step in the second functional, once it is predicted to gain under 4 meV more in the first or 8 meV in the second, and that gain is counted. One that runs out of steps may have up to 50 meV left. The size correction (after Kumagai and Oba) uses a static permittivity of 8.1 to 9.3 by axis.", "Where Ag has a partly filled d or f shell, its levels are less sure, since its structures and spins are r²SCAN's, and a hybrid too can misplace such a shell.", "Only the nearest neighbours are listed, so longer bonds may be left out.", "The remaining notes are on the crystal's structure and ground state.", "r²SCAN puts Cu's and Ag's filled d levels too high, so such a compound's gap is typically 0.6 to 1.1 eV too narrow, and can close."], "caution": "Some of these results are doubtful; see the notes after them.", "structure": {"cell": {"a": 7.649, "b": 7.043, "c": 6.607}, "sites": [["Ag", "4b", 0.2397, 0.1732, 0], ["Cd", "2a", 0, 0.3631, 0.4813], ["Si", "2a", 0, 0.6766, 0.9833], ["S", "2a", 0, 0.3945, 0.8677], ["S", "2a", 0, 0.6814, 0.3056], ["S", "4b", 0.2263, 0.828, 0.8799]], "relaxed_in": "r²SCAN", "starting_structure": "a calculated one from the Materials Cloud three-dimensional crystals database, as copied in the data set Massive Atomic Diversity"}, "values": {"host_band_gap_eV": 2.74, "stable_charges": [0, -1], "further_charges_may_be_stable": true, "transition_levels": [{"charges": "0/-1", "above_valence_band_eV": 0.4, "below_conduction_band_eV": 2.34}]}, "ground_state": {"method": "r²SCAN", "program": "our DFT code", "energy_above_hull_meV_per_atom": 0, "magnetic_order": "none"}, "notes_on_the_results": {"notes": ["VASP then ran DD-RSH-CAM on five of the defect's structures and on the perfect cell, with the atoms held. Those are the states that were stable in r²SCAN or might become so, and the hybrid hasn't tested any other charge. The valence-band top is the perfect cell's highest level, moved by r²SCAN's step from its k-point to the true top, and the gap of 2.7 eV is DD-RSH-CAM's by our DFT code. DD-RSH-CAM's share of exact exchange falls from 100% at short range to 17% at long range, which is the inverse of the crystal's electronic permittivity, and is half way between at 0.4 Å.", "As the Fermi level rises through the gap, the defect's charge goes from 0 to −1. (0/−1) lies 0.40 eV above the valence-band top and 2.34 eV below the conduction-band bottom. No positive state was found to be stable in the gap (but no starting structure put a second hole into the first one's distortion).", "Counting from the valence-band top, the study from r²SCAN's energies, in HSE06's gap of 2.2 eV, has (0/−1) at 0.14 eV. That puts (0/−1) 2.07 eV below HSE06's conduction-band bottom. That study's energy at a charge of 0 isn't plain r²SCAN's, whose self-interaction tends to spread a carrier. The trapped hole's energy is taken from its orbital, as calculated in the same structure without that carrier. Not all of that study's levels are settled.", "At a charge of −1, it has 4 S at 2.52 to 2.57 Å, where Cd had 4 S at 2.53 to 2.58 Å. At a charge of 0, with one unpaired electron and 33% of the atoms' spin on three S, it has 4 S at 2.52 to 2.57 Å, where Cd had 4 S at 2.53 to 2.58 Å.", "At a charge of +1, DD-RSH-CAM leaves a force of 0.9 eV/Å, net of any in the perfect cell, on an atom of a localised state that misses being stable by 0.14 eV, so that state might gain up to some tenths of an eV by relaxing."]}, "run_times": {"this_property": ["Our DFT code, r²SCAN DFPT permittivity and Born charges with their ground state (16 atoms, 48 k-points, further k-points of its own for the field's response): 63 s on 16 vCPUs (AMD EPYC).", "Our DFT code, RPA@r²SCAN dielectric matrix at one q-point with its ground state (16 atoms, 2 k-points, 1,485 empty bands, 150 eV screening cutoff): 40 s on 16 vCPUs (AMD EPYC).", "Our DFT code, DD-RSH-CAM single point (16 atoms, 36 k-points): 2.2 min on 16 vCPUs (AMD EPYC).", "Our DFT code, r²SCAN single point (16 atoms, 36 k-points): 16 s on 4 vCPUs (AMD EPYC).", "Our DFT code, HSE06 single point (16 atoms, 36 k-points): 73 s on 16 vCPUs (AMD EPYC).", "Our DFT code, r²SCAN single point with band energies (16 atoms, 54 k-points, bands at 4 k-points): 20 s on 4 vCPUs (AMD EPYC).", "Our DFT code, r²SCAN DFPT Γ-point phonons, permittivity and Born charges with their ground state (16 atoms, 48 k-points, further k-points of its own for the field's response): 98 s on 16 vCPUs (AMD EPYC).", "pydefect, finite-size charge corrections, 28 runs: 2 to 3 s each on 4 vCPUs, summing to 57 s.", "Its runs, timed or not, include those on the perfect crystal, and the semilocal search for the defect's structures."]}}